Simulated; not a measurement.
{"formula": "ScHfPd3", "space_group": "C2/m", "property": "relaxed structure and formation energy", "method": {"name": "r²SCAN", "program": "dft", "known_error": "On alloys and other crystals with few anions or none in our tests, it missed measured formation enthalpies by 0.05 eV per atom and volumes by 1.5% on average. Its competing phases and elements may have used any of our builds. Put on one zero, their energies agreed within 0.13 meV per atom in nine of ten, but about one magnetic run in fifty ended in another state."}, "notes": ["A learned potential took the relaxation's first steps, and DFT finished it. No distortion of lower symmetry was looked for, except any that an order of spins or orbitals brings, so the crystal may be unstable against one.", "The values with spin–orbit coupling rest on a further run, with no atom moved. All the others leave it out.", "The hull is built from a list of measured and predicted phases of these elements, in the same method. Most of those were relaxed by a learned potential and then loosely by DFT, which in a few left the potential's cell as it was.", "In our tests the cohesive energies of 22 transition metals missed by 0.4 eV per atom on average, and a compound carries its elements' errors in proportion.", "The states at the Fermi level are averaged over about 0.1 eV.", "A label such as Pd1 counts that element's sites, in the structure's order.", "The formation energy is relative to hcp Sc (ferromagnetic in r²SCAN, unlike the real metal; the moments lower that metal by about 40 meV per Sc atom), hcp Hf and fcc Pd (ferromagnetic in r²SCAN, unlike the real metal; the moments lower that metal by about 10 meV per Pd atom).", "Our list of phases has no other structure of this formula, so none was compared."], "values": {"formation_energy_eV_per_atom": -0.785, "energy_above_hull_meV_per_atom": 74, "cohesive_energy_eV_per_atom": 5.32, "band_gap_eV": 0.0, "states_at_fermi_level_per_eV_per_atom": 0.44, "unenhanced_sommerfeld_coefficient_mJ_per_K2_per_mol_of_atoms": 1.04, "density_g_per_cm3": 10.49, "volume_Å3_per_atom": 17.18, "magnetic_order": "none", "formation_energy_with_spin_orbit_eV_per_atom": -0.784, "band_gap_with_spin_orbit_eV": 0.0, "states_at_fermi_level_with_spin_orbit_per_eV_per_atom": 0.44, "dimensions_of_bonding": 3, "is_polar": false, "nearest_neighbours_Å": {"Hf–Pd": 2.67, "Sc–Pd": 2.7}, "neighbours": {"Sc": "9 Pd at 2.70 to 3.21 Å and 3 Sc (1 at 3.02 and 2 at 3.20 Å)", "Hf": "9 Pd at 2.67 to 3.22 Å and 3 Hf (1 at 3.07 and 2 at 3.21 Å)", "Pd1": "1 Sc at 2.80 Å, 6 Pd at 2.80 to 3.09 Å and 5 Hf (2 at 2.83 and 3 at 2.88 Å) [cuboctahedron]", "Pd2": "3 Hf (2 at 2.67 and 1 at 3.22 Å), 3 Sc (2 at 2.70 and 1 at 3.21 Å) and 6 Pd at 2.90 to 3.09 Å [cuboctahedron]", "Pd3": "1 Hf at 2.74 Å, 5 Sc (2 at 2.83, 2 at 2.87 and 1 at 2.90 Å) and 6 Pd at 2.86 to 3.06 Å [cuboctahedron]"}, "shortest_distances_of_other_pairs_Å": {"Sc–Hf": 3.67}, "lowest_mixture_of_other_formulas": [{"formula": "Hf3Pd5", "space_group": "P4/mmm", "share_of_atoms": 0.4, "formation_energy_eV_per_atom": -0.797, "structure_is_by_analogy": true}, {"formula": "ScPd", "space_group": "Pm-3m", "share_of_atoms": 0.4, "formation_energy_eV_per_atom": -0.908, "structure_is_from": "the Materials Project"}, {"formula": "HfPd3", "space_group": "P6_3/mmc", "share_of_atoms": 0.2, "formation_energy_eV_per_atom": -0.881, "structure_is_from": "the Materials Project"}], "energy_above_that_mixture_meV_per_atom": 74}, "structure": {"cell": {"a": 9.601, "b": 3.913, "c": 9.16, "beta": 92.89}, "sites": [["Sc", "4i", 0.1433, 0, 0.0754], ["Hf", "4i", 0.3551, 0, 0.4206], ["Pd", "4i", 0.0578, 0, 0.3626], ["Pd", "4i", 0.2514, 0, 0.7491], ["Pd", "4i", 0.4424, 0, 0.1408]], "relaxed_in": "r²SCAN", "before_relaxation": {"source": "a calculated one from the Alexandria database", "space_group": "C2/m", "cell": {"a": 9.625, "b": 3.958, "c": 9.214, "beta": 92.87}, "sites": [["Sc", "4i", 0.1436, 0, 0.075], ["Hf", "4i", 0.355, 0, 0.4206], ["Pd", "4i", 0.0581, 0, 0.3628], ["Pd", "4i", 0.2512, 0, 0.7483], ["Pd", "4i", 0.4423, 0, 0.1408]]}}, "notes_on_the_results": {"notes": ["No lower state came from starting with parallel or opposed spins."]}, "run_times": {"relaxation_and_ground_state": ["The learned potential PET-MAD, first guess at the structure, which DFT may not use (10 atoms): 10 s on 4 vCPUs (AMD EPYC).", "r²SCAN single point, 2 runs (10 atoms): 18 s (192 k-points, light settings) and 24 s (72 k-points, spin-polarised) on 4 vCPUs (Intel Xeon).", "r²SCAN single point, 9 runs: from 5 s (10 atoms, 192 k-points, spin-polarised, light settings) to 39 s (20 atoms, 96 k-points, spin-polarised, light settings) on 16 vCPUs, summing to 2.5 min.", "r²SCAN relaxation (10 atoms, 240 k-points, 5 steps): 17 s on 16 vCPUs (Intel Xeon).", "r²SCAN single point with band energies (10 atoms, 240 k-points, bands at 368 k-points): 34 s on 16 vCPUs (Intel Xeon).", "r²SCAN single point with density of states (10 atoms, 108 k-points, 864-point k-mesh for the density of states): 32 s on 16 vCPUs (Intel Xeon).", "r²SCAN+SOC single point with density of states (10 atoms, 108 k-points, 864-point k-mesh for the density of states): 53 s on 16 vCPUs (Intel Xeon).", "Together these used 79 vCPU-minutes."]}}